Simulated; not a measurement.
{"formula": "La6PtAg", "space_group": "I4/mmm", "property": "plasma frequency and Fermi velocity", "method": {"name": "r²SCAN", "program": "The DFT code and BoltzTraP2 26.3.1", "known_error": "In our tests on 28 metals, its plasma frequencies missed the measured ones by 13% in the median and were mostly too high, most of all in the magnets Fe and FeSn, at 1.7 and 2.6 times the measured."}, "notes": ["BoltzTraP2 interpolated the bands from 2288 irreducible k-points. The sums over the Fermi surface are at 300 K, without spin–orbit coupling. The plasma frequency is Drude's, unscreened. All electrons are taken to have one mean free path λ, which isn't calculated. Correlations that make electrons heavier are left out.", "These are the figures of the magnetic order that is given, and can change much with that order.", "The remaining notes are on the crystal's structure and ground state.", "r²SCAN can give a metal moments that are too large, or that the real one lacks, and can choose the wrong order."], "structure": {"cell": {"a": 5.368, "c": 17.786}, "sites": [["La", "4e", 0, 0, 0.2518], ["La", "8g", 0, 0.5, 0.0997], ["Pt", "2a", 0, 0, 0], ["Ag", "2b", 0, 0, 0.5]], "relaxed_in": "r²SCAN", "starting_structure": "a calculated one from the Alexandria database"}, "values": {"plasma_frequency_eV": 2.55, "rms_fermi_velocity_1e5_m_per_s": 2.68, "resistivity_times_mean_free_path_1e-16_ohm_m2": 22.4, "lowest_plasma_frequency_eV": 1.24, "highest_plasma_frequency_eV": 2.99, "resistivity_times_mean_free_path_along_best_axis_1e-16_ohm_m2": 16.8, "resistivity_times_mean_free_path_along_worst_axis_1e-16_ohm_m2": 69.3}, "ground_state": {"method": "r²SCAN", "program": "dft", "energy_above_hull_meV_per_atom": 56, "magnetic_order": "antiferromagnetic"}, "notes_on_the_results": {"notes": ["The plasma frequency is 2.99 eV in the ab plane and 1.24 along c, with a root mean square of 2.55. On their own k-mesh, these sums have 1.11 states per eV and atom at the Fermi level.", "The resistivity times λ is 16.8 × 10⁻¹⁶ Ω m² in the ab plane and 69.3 along c, with a harmonic mean of 22.4.", "The remaining notes are on the crystal's structure and ground state.", "The crystal's relaxation began in space group C2/m with 8 atoms in the primitive cell, and ended within 0.03 Å of the higher symmetry of space group I4/mmm."]}, "run_times": {"this_property": ["r²SCAN single point with band energies, 14 runs (16 atoms, 192 k-points, spin-polarised): from 98 s (bands at 44 k-points) to 10 min (bands at 320 k-points) on 16 vCPUs (Intel Xeon), summing to 70 min.", "BoltzTraP2, band interpolation and Boltzmann transport, 5 runs (16 atoms, 26 bands): from 3 s (44 irreducible k-points) to 30 s (2,288 irreducible k-points) on 4 vCPUs (AMD EPYC), summing to 47 s.", "Together these used 19 vCPU-hours."]}}